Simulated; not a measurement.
{"formula": "Sc5Ir4Zn", "space_group": "P4/mmm", "property": "electric field gradients and quadrupole couplings", "method": {"name": "r²SCAN", "program": "dft", "known_error": "These runs use's own PAW data, which differ from the ground state's."}, "notes": ["The gradients are for atoms at rest. Vzz is the tensor's principal value of largest size. A coupling is the size of eQVzz/h, for the isotope's tabulated quadrupole moment Q (Stone, IAEA, INDC(NDS)-0833, 2021). A site's number counts its element's sites in the structure's order.", "Spin–orbit coupling is left out, which can move the gradients at and beside Ir. In our tests it moved some heavy elements' by next to nothing, and Bi's in Bi₂Se₃ by over half."], "caution": "Some of these results are doubtful; see the notes after them.", "values": {"sites": {"Sc1": {"Vzz_1e21_V_per_m2": -0.23, "asymmetry": 0.0, "isotope": "45Sc", "quadrupole_coupling_size_MHz": 1.21, "highest_NQR_line_MHz": 0.259}, "Sc2": {"Vzz_1e21_V_per_m2": -0.31, "asymmetry": 0.0, "isotope": "45Sc", "quadrupole_coupling_size_MHz": 1.63, "highest_NQR_line_MHz": 0.35}, "Sc3": {"Vzz_1e21_V_per_m2": -0.39, "asymmetry": 0.0, "isotope": "45Sc", "quadrupole_coupling_size_MHz": 2.07, "highest_NQR_line_MHz": 0.444}, "Ir1": {"Vzz_1e21_V_per_m2": 0.67, "asymmetry": 0.0, "Vzz_axis": "along c", "isotope": "191Ir", "quadrupole_coupling_size_MHz": 13.1, "highest_NQR_line_MHz": 6.57}, "Ir2": {"Vzz_1e21_V_per_m2": -0.98, "asymmetry": 0.0, "Vzz_axis": "along c", "isotope": "191Ir", "quadrupole_coupling_size_MHz": 19.3, "highest_NQR_line_MHz": 9.65}, "Zn": {"Vzz_1e21_V_per_m2": 3.74, "asymmetry": 0.0, "isotope": "67Zn", "quadrupole_coupling_size_MHz": 11.0, "highest_NQR_line_MHz": 3.31}}}, "structure": {"cell": {"a": 3.199, "c": 16.519}, "sites": [["Sc", "1a", 0, 0, 0], ["Sc", "2g", 0, 0, 0.1964], ["Sc", "2g", 0, 0, 0.3932], ["Ir", "2h", 0.5, 0.5, 0.0985], ["Ir", "2h", 0.5, 0.5, 0.2967], ["Zn", "1d", 0.5, 0.5, 0.5]], "relaxed_in": "r²SCAN", "starting_structure": "a calculated one from the Alexandria database"}, "ground_state": {"method": "r²SCAN", "program": "dft", "energy_above_hull_meV_per_atom": 2, "magnetic_order": "none"}, "notes_on_the_results": {"notes": ["At Ir1, a coarser mesh of k-points changes the gradient by 9%.", "By Löwdin's projections in the DFT code, Ir1's d orbitals hold 8.12 electrons, and dxy + dx²−y² − (dxz + dyz)/2 − dz² is −0.03, with z along the axis of Vzz; Ir2's d orbitals hold 8.12 electrons, and dxy + dx²−y² − (dxz + dyz)/2 − dz² is −0.05, with z along the axis of Vzz. These counts move charge from anions to cations, so they compare only between sites with like neighbours, and to about 0.03 electron. A positive imbalance makes Vzz more positive, but uneven p orbitals, which aren't counted, often outweigh it.", "The gradient at Ir1 and Ir2 is less sure than the known error says.", "At Sc1, Sc2, Sc3 and Zn, a coarser mesh of k-points may change the gradient by up to a quarter, or by 0.04 × 10²¹ V/m² where it is small."]}, "run_times": {"this_property": ["r²SCAN single point with electric field gradients (10 atoms, 2,352 k-points): 56 s on 4 vCPUs (Intel Xeon).", "r²SCAN single point with electric field gradients on a coarser k-mesh as a check (10 atoms, 1,176 k-points): 29 s on 4 vCPUs (Intel Xeon).", "r²SCAN single point (10 atoms, 484 k-points): 24 s on 4 vCPUs (AMD EPYC).", "Together these used 7.3 vCPU-minutes."]}}